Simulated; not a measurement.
{"formula": "SrTaO2N", "space_group": "Ima2", "property": "spin–orbit splittings at the band edges", "method": {"name": "r²SCAN with spin–orbit coupling", "program": "dft", "known_error": "In our tests on 11 semiconductors with no atom heavier than tellurium, r²SCAN's split-off energies were typically 5% under the measured ones (in Carrier and Wei, arXiv:cond-mat/0403409), while its gaps are usually too narrow, and its spin splittings have had only one test against measurement (Sakano et al., arXiv:1205.3005)."}, "notes": ["The bands, and so the gap, were made self-consistent with spin–orbit coupling, with no atom moved.", "Coordinates of k are in the reciprocal axes of the conventional cell.", "The remaining notes are on the crystal's structure and ground state.", "The gap in r²SCAN is typically 20 to 30% too narrow, by our tests.", "With spin–orbit coupling a gap in r²SCAN is usually too narrow, so it needn't be nearer the real one than the gap without."], "values": {"r²SCAN_gap_without_the_coupling_eV": 1.27, "r²SCAN_gap_with_the_coupling_eV": 1.16, "valence_top_at": "near k = (0, 0, 0.33)", "conduction_bottom_at": "near k = (0, 0.04, 0)", "valence_spin_splitting_meV": 0, "conduction_split_off_energy_eV": 0.36, "conduction_spin_splitting_meV": 56, "conduction_spin_splitting_coefficient_α_eV_Å": 0.61}, "measured": ["Measured on SrTaO2N (I4/mcm): band gap 2.1 eV.", "Measured on SrTaO2N (alloy, I4/mcm): band gap 2.11 eV."], "structure": {"cell": {"a": 5.714, "b": 5.743, "c": 7.978}, "sites": [["Sr", "4b", 0.25, 0.2473, 0], ["Ta", "4b", 0.25, 0.7335, 0.2466], ["O", "4a", 0, 0, 0.2096], ["O", "4b", 0.25, 0.6975, 0.9895], ["N", "4a", 0, 0, 0.7644]], "relaxed_in": "r²SCAN", "starting_structure": "a calculated one from the Alexandria database"}, "ground_state": {"method": "r²SCAN", "program": "dft", "energy_above_hull_meV_per_atom": 0, "magnetic_order": "none"}, "notes_on_the_results": {"notes": ["Without the coupling, the conduction edge at Γ has three levels within 182 meV. With it, the second pair of levels there lies 93 meV higher than the first, and the third 437 meV higher. That fits one threefold level which the crystal field has split, with a split-off energy of 361 meV, though the levels' orbitals weren't examined.", "Without the coupling, the valence edge isn't a threefold level that lies clear of the other bands, so it gets no split-off energy.", "Spins at the valence edge: the band's two branches lie within 1 meV of each other. The edge is a valley away from the k-points at which time reversal makes them meet, so it has no linear coefficient. Of such points the band comes nearest to the edge at Γ, 28 meV lower, near which its branches part by 2αk, with α of 0.21 eV Å along [1 0 0] and next to nothing across it.", "Spins at the conduction edge: the band's two branches lie 56 meV apart. The edge lies 0.046 Å⁻¹ from Γ, where time reversal makes them meet, and 10 meV lower than the band there. Near Γ they part by 2αk, with a linear coefficient α of 0.61 eV Å along [0 1 0], 0.27 along [1 0 0], and next to nothing at right angles to both. The spins keep mostly to one axis, along [1 0 0]. Their component along it makes up 99% of their squared length, with each direction of k weighted by its splitting squared. But the spin–orbit field that splits the branches keeps less to one axis than the spins do, since they follow it more fully along some axes than along others. The field's share, which is the largest α² over the sum of α² along α's three principal axes, is 83%, and counts as the overall share. Rashba's pattern makes up 42% of the spins' squared length, with the same weights."]}, "run_times": {"this_property": ["r²SCAN+SOC single point with band energies (10 atoms, 4×4×4 k-mesh, with a search for the band edges over many further k-points): 22 s on 16 vCPUs (Intel Xeon)."]}}